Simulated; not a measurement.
{"formula": "MnTiO3", "space_group": "Pnma", "property": "electronic permittivity and Born charges", "method": {"name": "HSE06 perturbation theory, with the ions held, on the structure from r²SCAN+U (U = 1.7 eV on Mn and 1.4 eV on Ti), in its magnetic order", "program": "dft", "known_error": "In our tests of HSE06 on 15 magnetic insulators, beside four in which it gave no value or didn't finish, the electronic permittivity was typically 6% from the measured one, and no crystal's mean error was much over 10%, except in two compounds of Eu, whose values were 20 and 51% too high."}, "notes": ["The indices and the reflectance, at normal incidence, hold well below the gap and above the vibrations, and the polarisability is by Clausius and Mossotti's relation. A single permittivity is a mean over directions, and the single index and the reflectance follow from the mean electronic permittivity. The principal indices are listed lowest first, and the birefringence is their spread.", "Tensors have x along a and y in the plane of a and b, and a Born tensor is that of the atom at its site's listed position, with a row for each direction of the field. An element's sites are numbered in the structure's order.", "The remaining notes are on the crystal's structure and ground state.", "A real form can lie above another if it is made at high pressure or temperature. DFT can also misrank two forms, as r²SCAN puts rutile above anatase, and hcp Co above bcc.", "In our tests on oxides of divalent Mn or Ni, the gap in r²SCAN with a U was mostly too narrow, by up to 1.8 eV.", "r²SCAN+U can choose the wrong magnetic order, or give one to a crystal that really has none."], "caution": "Some of these results are doubtful; see the notes after them.", "structure": {"cell": {"a": 5.35, "b": 7.494, "c": 5.158}, "sites": [["Mn", "4c", 0.0527, 0.25, 0.4874], ["Ti", "4a", 0, 0, 0], ["O", "4c", 0.4545, 0.25, 0.6146], ["O", "8d", 0.1946, 0.5602, 0.6904]], "relaxed_in": "r²SCAN+U (U = 1.7 eV on Mn and 1.4 eV on Ti)", "starting_structure": "a calculated one from the Materials Project"}, "values": {"electronic_permittivity": 5.77, "refractive_index": 2.4, "principal_refractive_indices": [2.382, 2.393, 2.429], "birefringence": 0.047, "reflectance_below_the_gap": 0.17, "electronic_polarisability_Å3_per_formula_unit": 7.58, "electronic_permittivity_tensor": [[5.9, 0, 0], [0, 5.67, 0], [0, 0, 5.73]], "born_charges_e": [{"site": "Mn", "mean": 2.45, "tensor": [[2.43, 0, 0.18], [0, 2.43, 0], [0.1, 0, 2.48]]}, {"site": "Ti", "mean": 6.57, "tensor": [[6.84, -0.16, -0.47], [-0.42, 6.38, -0.57], [0.69, 0.97, 6.49]]}, {"site": "O1", "mean": -2.93, "tensor": [[-1.86, 0, -0.24], [0, -4.78, 0], [0.02, 0, -2.16]]}, {"site": "O2", "mean": -3.04, "tensor": [[-3.71, 0.12, 1.58], [0.13, -2.01, 0], [1.44, 0, -3.41]]}]}, "measured": ["Measured on MnTiO3 (pyrophanite): refractive index 2.48 (at 589 nm, single listed index).", "Measured on MnTiO3 (pyrophanite): refractive index 2.48 (at 589 nm, anisotropic crystal).", "Measured on MnTiO3 (pyrophanite, R-3): size of the birefringence 0.27 (at 589 nm)."], "ground_state": {"method": "r²SCAN+U", "program": "dft", "energy_above_hull_meV_per_atom": 51, "magnetic_order": "antiferromagnetic"}, "notes_on_the_results": {"notes": ["The structure's stability wasn't tested in HSE06. In r²SCAN+U a vibration at Γ is imaginary, at 72i cm⁻¹.", "The remaining notes are on the crystal's structure and ground state.", "The crystal lies 51 meV per atom above another structure of this formula, a measured one (COD 9007384) in space group R-3."]}, "run_times": {"this_property": ["HSE06 single point (20 atoms, 24 k-points, spin-polarised): 27 s on 16 vCPUs (AMD EPYC).", "HSE06 DFPT permittivity and Born charges with their ground state (20 atoms, 24 k-points, further k-points of its own for the field's response, spin-polarised): 6.0 min on 32 vCPUs (AMD EPYC).", "Together these used 3.3 vCPU-hours."]}}